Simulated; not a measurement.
{"material": "La2Ni2Zn", "space_group": "Immm (71)", "method": "Plane-wave PAW DFT in our DFT code, on a perfect, fully ordered crystal, which may really be disordered, or stable only at another pressure or temperature. The main method, r²SCAN, relaxed it at 0 K within its space group, and searched its primitive cell for a lower electronic or magnetic state. Its Fermi surface is in r²SCAN, PBEsol, LAK (the meta-GGA of Lebeda, Aschebrock and Kümmel), HSE06 and r²SCAN with spin–orbit coupling, all from that structure and any moments, with no further search. Spin–orbit coupling is left out unless it's named. The interpolated bands were cut into sheets at a row of energies, for a thermal mean at 295 K, and Chambers's formula was summed over the electrons' semiclassical orbits on them, without magnetic breakdown. Except in any section on phonons, the scattering isn't calculated. Every state is assumed to have either the same mean free path λ or the same relaxation time, whose size then cancels from the weak-field Hall coefficient. In r²SCAN, PBEsol and r²SCAN with spin–orbit coupling the sheets are the program's coarser ones, since the run with the usual ones failed. The Hall tensors for assumed scattering in r²SCAN, PBEsol and r²SCAN with spin–orbit coupling, at 295 K, and any bands' parts of them, come instead from further runs, in which our own code summed the weak-field limit of Chambers's formula over the sheets' triangles, with no orbits. Those sheets were cut at the usual accuracy, though in PBEsol and r²SCAN with spin–orbit coupling without the program's optional refinement.", "definitions": "The Hall tensor R is that of E = (R B) × J, and is negative for electrons. Its mean is a third of its trace. The Hall density is 1/|eR|, from that mean, and counts the carriers only for a single round pocket. ρλ is the resistivity times an equal path, and its mean is that of the mean conductivity. The Hall mobility is the size of the mean R over the mean resistivity, so in an anisotropic metal it mixes directions. It's left out where the anisotropy is extreme, or puts it above the mobility for every choice of axes. The ballistic conductance is per area of the named plane. x lies along a, y in the plane of a and b, and z at right angles to both.", "tests": "Our tests, as shares of a Hall tensor's largest component (or of 0.5e-10 m³/C, if that is more), for assumed scattering: in the main method, finer meshes and sheets moved about 4,000 metals' tensors at 0 K by a median 0.3%, about one in 100 by over 10%, and the worst by 56%. Our own sum over the triangles stands in for the orbits where the usual sheets failed, where ρλ differs over tenfold between directions, or where the tensors at 0 and 295 K lie very far apart. In PBEsol, VASP with BoltzTraP2 repeated 131 cells of up to 8 atoms within a median 2.5% for equal paths and 5% for equal times, though a tenth were over about 20% off, and the worst 73%. The finer settings moved the mean transverse magnetoresistance at 100 T nm by a median 0.3% of itself and up to 20%, where it's over 0.001%. HSE06's k-mesh is twice as coarse as the others', and neither it nor the phonons' meshes were tested.", "lab_check": "Our Hall coefficients missed their lab check, which was fixed beforehand for equal paths. In 15 nonmagnetic compounds at room temperature, two of them silicides and none an aluminide, the main method's differed from the measured ones by a median 59%, with one sign wrong, and 5 of 14 elements' signs were wrong too. For equal times the compounds' differed by 57%, with no sign wrong. With the phonons' own scattering they differed by 39%, with no sign wrong, in the 14 that gave a value. Most of the measurements are of films or were read off figures, and three doubtful ones were left out. Other studies of three of our worst misses, which we looked for only afterwards, differ from those used by up to tenfold and lie nearer to ours, so these figures may overstate our errors up to twofold.", "doubts": ["Some of these results are doubtful; see the notes after them."], "with_the_phonons'_scattering": "Its phonons weren't calculated, so its stability is unchecked too.", "Hall_coefficient_at_295_K_for_assumed_scattering_1e-10_m3_C": {"r²SCAN": {"equal_mean_free_paths": {"field along a": -3.22, "field along b": 3.25, "field along c": 1.77, "mean": 0.6}, "equal_relaxation_times": {"field along a": 3.34, "field along b": 4.59, "field along c": 4.99, "mean": 4.3}}, "PBEsol": {"equal_mean_free_paths": {"field along a": -4.1, "field along b": 2.94, "field along c": 1.35, "mean": 0.065}, "equal_relaxation_times": {"field along a": 2.69, "field along b": 3.34, "field along c": 4.08, "mean": 3.37}}, "LAK": {"equal_mean_free_paths": {"field along a": -2.95, "field along b": 2.54, "field along c": 2.82, "mean": 0.805}, "equal_relaxation_times": {"field along a": 4.08, "field along b": 5.49, "field along c": 6.62, "mean": 5.4}}, "HSE06": {"equal_mean_free_paths": {"field along a": 1.0, "field along b": 3.44, "field along c": 1.2, "mean": 1.88}, "equal_relaxation_times": {"field along a": 5.87, "field along b": 4.4, "field along c": 3.67, "mean": 4.65}}, "r²SCAN with spin–orbit coupling": {"equal_mean_free_paths": {"field along a": -3.56, "field along b": 3.56, "field along c": 1.29, "mean": 0.427}, "equal_relaxation_times": {"field along a": 3.02, "field along b": 4.82, "field along c": 4.41, "mean": 4.08}}}, "its_mean_for_equal_paths": {"sign": "All 5 methods with a value have it positive, though they share that assumption.", "range_across_methods_1e-10_m3_C": 1.81, "as_percent_of_their_mean_size": 240.0}, "from_that_mean": {"r²SCAN": {"sign": "as of holes", "Hall_density_1e22_per_cm3": 10.4, "Hall_density_per_atom": 2.12, "Hall_mobility_for_each_nm_of_path_cm2_V_s": 0.378}, "LAK": {"sign": "as of holes", "Hall_density_1e22_per_cm3": 7.75, "Hall_density_per_atom": 1.58, "Hall_mobility_for_each_nm_of_path_cm2_V_s": 0.477}, "HSE06": {"sign": "as of holes", "Hall_density_1e22_per_cm3": 3.32, "Hall_density_per_atom": 0.675, "Hall_mobility_for_each_nm_of_path_cm2_V_s": 1.05}, "r²SCAN with spin–orbit coupling": {"sign": "as of holes", "Hall_density_1e22_per_cm3": 14.6, "Hall_density_per_atom": 2.97, "Hall_mobility_for_each_nm_of_path_cm2_V_s": 0.263}}, "by_band_in_r²SCAN_for_equal_paths": {"about": "The bands near the Fermi level, upwards in energy, but for those with next to no part. Two that a screw axis sticks together on a face of the zone count as one.", "bands": [{"percent_of_the_conductivity": 42.4, "part_of_the_mean_Hall_coefficient_1e-10_m3_C": 5.26}, {"percent_of_the_conductivity": 57.6, "part_of_the_mean_Hall_coefficient_1e-10_m3_C": -4.66}]}, "magnetoresistance": {"about": "The rise of the resistivity in a field, in % and to no finer than 0.001, for equal paths. It depends only on the field times the path. A mean is over fields and currents along x, y and z. These values have no lab check.", "transverse_mean": {"r²SCAN": {"100 T nm": 2.3, "1000 T nm": 60.0}, "PBEsol": {"100 T nm": 2.5, "1000 T nm": 60.0}, "LAK": {"100 T nm": 2.2, "1000 T nm": 61.0}, "HSE06": {"100 T nm": 2.3, "1000 T nm": 58.0}, "r²SCAN with spin–orbit coupling": {"100 T nm": 2.1, "1000 T nm": 59.0}}, "longitudinal_mean": {"r²SCAN": {"100 T nm": 0.91, "1000 T nm": 23.0}, "PBEsol": {"100 T nm": 0.98, "1000 T nm": 24.0}, "LAK": {"100 T nm": 0.83, "1000 T nm": 21.0}, "HSE06": {"100 T nm": 0.91, "1000 T nm": 22.0}, "r²SCAN with spin–orbit coupling": {"100 T nm": 0.81, "1000 T nm": 22.0}}, "in_r²SCAN_at_100_T_nm": {"field along x": {"current along x": 0.83, "current along y": 1.5, "current along z": 2.1}, "field along y": {"current along x": 1.4, "current along y": 0.7, "current along z": 2.4}, "field along z": {"current along x": 3.2, "current along y": 3.2, "current along z": 1.2}}}, "Fermi_surface": {"r²SCAN": {"rho_lambda_1e-16_ohm_m2": {"along a": 12.4, "along b": 14.7, "along c": 24.6, "mean": 15.8}, "mean_speed_1e5_m_s": 3.77, "ballistic_conductance_1e15_S_m2": {"(001)": 0.35, "(100)": 0.562, "(010)": 0.491, "(110)": 0.52, "(101)": 0.528, "(011)": 0.469, "(111)": 0.504}}, "PBEsol": {"rho_lambda_1e-16_ohm_m2": {"along a": 12.7, "along b": 13.7, "along c": 21.8, "mean": 15.2}, "mean_speed_1e5_m_s": 3.54, "ballistic_conductance_1e15_S_m2": {"(001)": 0.385, "(100)": 0.558, "(010)": 0.518, "(110)": 0.534, "(101)": 0.531, "(011)": 0.498, "(111)": 0.52}}, "LAK": {"rho_lambda_1e-16_ohm_m2": {"along a": 12.3, "along b": 16.7, "along c": 27.5, "mean": 16.9}, "mean_speed_1e5_m_s": 3.81, "ballistic_conductance_1e15_S_m2": {"(001)": 0.318, "(100)": 0.551, "(010)": 0.446, "(110)": 0.494, "(101)": 0.516, "(011)": 0.425, "(111)": 0.479}}, "HSE06": {"rho_lambda_1e-16_ohm_m2": {"along a": 14.0, "along b": 15.8, "along c": 30.3, "mean": 17.9}, "mean_speed_1e5_m_s": 4.98, "ballistic_conductance_1e15_S_m2": {"(001)": 0.292, "(100)": 0.497, "(010)": 0.455, "(110)": 0.462, "(101)": 0.466, "(011)": 0.422, "(111)": 0.447}}, "r²SCAN with spin–orbit coupling": {"rho_lambda_1e-16_ohm_m2": {"along a": 12.7, "along b": 15.0, "along c": 25.4, "mean": 16.2}, "mean_speed_1e5_m_s": 3.68, "ballistic_conductance_1e15_S_m2": {"(001)": 0.341, "(100)": 0.548, "(010)": 0.481, "(110)": 0.508, "(101)": 0.514, "(011)": 0.459, "(111)": 0.492}}}, "at_0_K": {"Hall_coefficient_1e-10_m3_C": {"r²SCAN": {"equal_mean_free_paths": {"field along a": -1.53, "field along b": 3.0, "field along c": 1.53, "mean": 1.0}, "equal_relaxation_times": {"field along a": 3.87, "field along b": 4.61, "field along c": 5.73, "mean": 4.74}}}, "largest_change_of_a_component_with_finer_meshes_and_sheets_in_r²SCAN": {"equal_mean_free_paths": {"1e-10_m3_C": 0.006, "percent_of_the_largest_component": 0.2}, "equal_relaxation_times": {"1e-10_m3_C": 0.016, "percent_of_the_largest_component": 0.3}}}, "copper_calculated_likewise": {"Hall_coefficient_at_295_K_1e-10_m3_C": {"with_the_phonons'_scattering": {"r²SCAN": -0.399, "PBEsol": -0.389, "RPBE": -0.477}, "equal_mean_free_paths": {"r²SCAN": -0.357, "PBEsol": -0.358, "LAK": -0.35, "HSE06": -0.375}, "equal_relaxation_times": {"r²SCAN": -0.452, "PBEsol": -0.453, "LAK": -0.444, "HSE06": -0.472}}, "transverse_magnetoresistance_at_100_T_nm_percent": {"r²SCAN": 0.027, "PBEsol": 0.027, "LAK": 0.027, "HSE06": 0.028}}, "structure_in_r²SCAN": {"conventional_cell": {"lengths_A": [4.3991, 5.4826, 8.437], "angles_deg": [90.0, 90.0, 90.0]}, "primitive_vectors_A": [[-2.1995, 2.7413, 4.2185], [2.1995, -2.7413, 4.2185], [2.1995, 2.7413, -4.2185]], "fractional_sites": [["La", 0.3032, 0.3032, 0.0], ["La", 0.6968, 0.6968, 0.0], ["Ni", 0.2478, 0.0, 0.2478], ["Ni", 0.7522, 0.0, 0.7522], ["Zn", 0.0, 0.5, 0.5]]}, "notes_on_the_results": {"doubts": ["In HSE06 the program warned of a possible lower state, with a gap or unpaired spins, though true metals can get that warning too. None was searched for.", "For a field along at least one axis, the Hall coefficient's sign depends on the scattering.", "In r²SCAN its bands' parts of the mean Hall coefficient for equal paths nearly cancel, so unequal scattering could change even its sign."]}, "run_times": ["r²SCAN relaxation of the crystal, with a search for lower electronic states, in our DFT code (5 atoms): 1,118 s on 32 vCPUs (Intel Xeon).", "r²SCAN Fermi sheets at 295 K, with their orbits in a magnetic field, in our DFT code, in which at least one calculation stopped for want of memory: 65 s on 16 vCPUs (AMD EPYC).", "r²SCAN Fermi sheets at 295 K, with their orbits in a magnetic field, in our DFT code (5 atoms): 92 s on 16 vCPUs (Intel Xeon).", "r²SCAN Fermi sheets at 0 K, with their orbits in a magnetic field, in our DFT code, 2 runs (5 atoms): 87 to 122 s each on 16 vCPUs (AMD EPYC 9755, Intel Xeon).", "PBEsol Fermi sheets at 295 K, with their orbits in a magnetic field, in our DFT code, in which at least one calculation stopped for want of memory: 89 s on 16 vCPUs (AMD EPYC).", "PBEsol Fermi sheets at 295 K, with their orbits in a magnetic field, in our DFT code (5 atoms): 50 s on 16 vCPUs (Intel Xeon).", "LAK Fermi sheets at 295 K, with their orbits in a magnetic field, in our DFT code (5 atoms): 314 s on 16 vCPUs (AMD EPYC).", "HSE06 Fermi sheets at 295 K, with their orbits in a magnetic field, in our DFT code (5 atoms): 506 s on 16 vCPUs (Intel Xeon).", "r²SCAN with spin–orbit coupling Fermi sheets at 295 K, with their orbits in a magnetic field, in our DFT code, in which at least one calculation stopped for want of memory: 185 s on 16 vCPUs (AMD EPYC).", "r²SCAN with spin–orbit coupling Fermi sheets at 295 K, with their orbits in a magnetic field, in our DFT code (5 atoms): 230 s on 16 vCPUs (Intel Xeon).", "r²SCAN Fermi sheets at 295 K, for the sum over their triangles, in our DFT code (5 atoms): 221 s on 16 vCPUs (AMD EPYC).", "PBEsol Fermi sheets at 295 K, for the sum over their triangles, in our DFT code (5 atoms): 58 s on 16 vCPUs (Intel Xeon).", "r²SCAN with spin–orbit coupling Fermi sheets at 295 K, for the sum over their triangles, in our DFT code (5 atoms): 142 s on 16 vCPUs (Intel Xeon)."]}